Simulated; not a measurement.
{"series": "Added Cl atoms in amorphous In–Ga–Zn oxides in which Zn is 1/5 of the cations", "what_changes": "how much of the rest is Ga, in place of In, and the rate of cooling where the members' names differ in it", "about": "These values are gathered from the members' own records, and the series may have further members that aren't given here. A pair of members is compared in the methods that have both. The methods disagree on it if two put it in opposite orders, each by more than any stated margin, and it's otherwise too close to tell if one is within that margin. Signs are counted likewise. A percentage is null where the mean size is within the margin. Agreement between methods doesn't show that they're right.", "quantities": [{"quantity": "the mean over sites of the barrier of the lowest hop found at charge −1 (Cl moves to another place), in eV", "methods_and_checks": ["Plane-wave PAW DFT in our DFT code, in periodic amorphous cells of about 72 metal atoms that a learned potential quenched and r²SCAN relaxed. r²SCAN found the structures, and the hybrids are single points there. DD-PBE0 has 1/ε∞ of exact exchange, and HISS is a double range-separated hybrid. Each site is an O that was chosen at random, apart from its cell's others. \"HSE06, relaxed\" is no single point, but has each structure converged again in HSE06. At each charge DFT relaxed starting structures about the site. Where a first round of those gave a form of the wanted sort, with an even number of electrons, a learned potential proposed more. The lowest form of that sort was taken, which needn't be the lowest in the cell. Where hops were searched, it then settled, step by step, into any lower minimum that it reaches with its charge kept, either over less than 0.2 eV or, if that minimum is no hop away, by a way no higher than its lowest hop. The film wasn't annealed about it. Only the ion Cl⁻ was searched, between the film's atoms or in the place of an O that it pushes out. The first starts lay within about 3.5 Å of the chosen O, and were followed wherever they relaxed to. A hop moves the defect by over 1.5 Å, or changes which anions are bonded to each other. It keeps its charge all the way, and in r²SCAN has a barrier back of at least 0.15 eV. Ways on which the charge leaves for a band weren't aimed at, and don't count. A move of under 2.5 Å counts only if the ion both loses a metal and gains one. Changing places with an O was hardly searched. A hop may only cross the void that it's in, and leaving that can take several times as much, so the lowest doesn't show how mobile it is. A hop's barrier is r²SCAN's highest saddle over the start, with no zero-point energy or correction for images. Where it has several, those within 0.1 eV of that one were tested too, and some lower ones, as where its prefactor is large. Its rate adds the waiting time over any of them that lengthens the wait by a quarter or more in some method. An untested one may still be the slowest. A rate is along that one way, and counts no time in any minimum but the start. A hop's end may fall further. A single hop may be undone, so these aren't the activation energies of diffusion. A hop is a site's lowest of its sort in r²SCAN, even where the defect would sooner ionise. A site has no value where none of that sort was converged, and may have none where its search suggests a lower one, so those that have one needn't be typical. Nor has it one in a method in which the hop is shallow, with a filled level at its start or a counted saddle over the conduction edge or within 0.3 eV of it. Of a site's hops that end with the same sort of bonds among anions, only the lowest counts, and none does where a lower way was left unjoined. Two sites that lead to one form and hop count once. The methods share their sites, so they can agree on a difference that is only the sites' scatter. At 14 sites of seven such defects in two compositions, r²SCAN's search was repeated with about twice the starts and paths. Two, of F and Cl in an O's place, found lower starts and hadn't ended. Of the others' 14 lowest barriers, eight stayed within 0.05 eV, and six fell, by 3 to 23%, so a lower hop is often missed. Converged again in cells four times as large, in r²SCAN at the lower cutoff, 13 barriers moved by 0.06 eV (root mean square; 4% of their mean), and one of them by about 20%. Another, which moves 26 atoms, didn't converge there. At the same structures, 94 r²SCAN barriers, none of them O₂'s, differed in VASP by 0.05 eV (root mean square; 4% of their mean), and the oxide ion's by 9%. Against the RPA at the same structures, 131 barriers of F, Cl, N₂ and the oxide ion differed by 8% in r²SCAN, 4% in HSE06, 5% in DD-PBE0 and 14% in HISS (root mean squares, over their mean of 1.3 eV). These defects' prefactors weren't tested, and nor was the harmonic approximation. We know of no measured barrier or rate that is surely this defect's, so these values are unchecked."], "members": [{"member": "In:Ga:Zn = 3:1:1, cooled at 10 K/ps", "note": "Over 8 of 8 sites, with a standard error of about 0.18.", "r²SCAN": 1.08, "HSE06": 1.04, "DD-PBE0": 1.04, "HISS": 1.04, "HSE06, relaxed": 1.04}, {"member": "In:Ga:Zn = 2:2:1, cooled at 10 K/ps", "note": "Over 8 of 8 sites, with a standard error of about 0.20.", "r²SCAN": 1.39, "HSE06": 1.41, "DD-PBE0": 1.42, "HISS": 1.48, "HSE06, relaxed": 1.41}], "agreement": {"margin": 0.28, "all methods": {"on_each_member's_sign": {"agree": 2, "disagree": 0}, "on_each_pair's_order": {"agree": 1, "disagree": 0}}, "HSE06 against r²SCAN": {"on_each_member's_sign": {"agree": 2, "disagree": 0}, "on_each_pair's_order": {"agree": 1, "disagree": 0}, "mean_difference": -0.01, "mean_absolute_difference_as_percent_of_the_mean_size": 2.4, "mean_absolute_difference_in_changes_between_members_as_percent_of_their_mean_size": 19.4}, "DD-PBE0 against r²SCAN": {"on_each_member's_sign": {"agree": 2, "disagree": 0}, "on_each_pair's_order": {"agree": 1, "disagree": 0}, "mean_difference": -0.005, "mean_absolute_difference_as_percent_of_the_mean_size": 2.8, "mean_absolute_difference_in_changes_between_members_as_percent_of_their_mean_size": 22.6}, "HISS against r²SCAN": {"on_each_member's_sign": {"agree": 2, "disagree": 0}, "on_each_pair's_order": {"agree": 1, "disagree": 0}, "mean_difference": 0.025, "mean_absolute_difference_as_percent_of_the_mean_size": 5.3, "mean_absolute_difference_in_changes_between_members_as_percent_of_their_mean_size": 41.9}, "HSE06, relaxed against r²SCAN": {"on_each_member's_sign": {"agree": 2, "disagree": 0}, "on_each_pair's_order": {"agree": 1, "disagree": 0}, "mean_difference": -0.01, "mean_absolute_difference_as_percent_of_the_mean_size": 2.4, "mean_absolute_difference_in_changes_between_members_as_percent_of_their_mean_size": 19.4}}}, {"quantity": "the mean over sites of log10 of the rate per second of the lowest hop found at charge −1 (Cl moves to another place), at 400 °C", "methods_and_checks": ["Plane-wave PAW DFT in our DFT code, in periodic amorphous cells of about 72 metal atoms that a learned potential quenched and r²SCAN relaxed. r²SCAN found the structures, and the hybrids are single points there. DD-PBE0 has 1/ε∞ of exact exchange, and HISS is a double range-separated hybrid. Each site is an O that was chosen at random, apart from its cell's others. \"HSE06, relaxed\" is no single point, but has each structure converged again in HSE06. At each charge DFT relaxed starting structures about the site. Where a first round of those gave a form of the wanted sort, with an even number of electrons, a learned potential proposed more. The lowest form of that sort was taken, which needn't be the lowest in the cell. Where hops were searched, it then settled, step by step, into any lower minimum that it reaches with its charge kept, either over less than 0.2 eV or, if that minimum is no hop away, by a way no higher than its lowest hop. The film wasn't annealed about it. Only the ion Cl⁻ was searched, between the film's atoms or in the place of an O that it pushes out. The first starts lay within about 3.5 Å of the chosen O, and were followed wherever they relaxed to. A hop moves the defect by over 1.5 Å, or changes which anions are bonded to each other. It keeps its charge all the way, and in r²SCAN has a barrier back of at least 0.15 eV. Ways on which the charge leaves for a band weren't aimed at, and don't count. A move of under 2.5 Å counts only if the ion both loses a metal and gains one. Changing places with an O was hardly searched. A hop may only cross the void that it's in, and leaving that can take several times as much, so the lowest doesn't show how mobile it is. A hop's barrier is r²SCAN's highest saddle over the start, with no zero-point energy or correction for images. Where it has several, those within 0.1 eV of that one were tested too, and some lower ones, as where its prefactor is large. Its rate adds the waiting time over any of them that lengthens the wait by a quarter or more in some method. An untested one may still be the slowest. A rate is along that one way, and counts no time in any minimum but the start. A hop's end may fall further. A single hop may be undone, so these aren't the activation energies of diffusion. A hop is a site's lowest of its sort in r²SCAN, even where the defect would sooner ionise. A site has no value where none of that sort was converged, and may have none where its search suggests a lower one, so those that have one needn't be typical. Nor has it one in a method in which the hop is shallow, with a filled level at its start or a counted saddle over the conduction edge or within 0.3 eV of it. Of a site's hops that end with the same sort of bonds among anions, only the lowest counts, and none does where a lower way was left unjoined. Rates are from harmonic transition-state theory with quantum modes and no thermal expansion, times Skodje and Truhlar's tunnelling factor for a parabolic barrier. A prefactor is one saddle's rate divided by exp(−barrier/kT), so it includes the zero-point energy, which the barrier leaves out. Every method's rate has r²SCAN's prefactor, in which any other mode within 15 cm⁻¹ of zero counts as 15. Two sites that lead to one form and hop count once. The methods share their sites, so they can agree on a difference that is only the sites' scatter. At 14 sites of seven such defects in two compositions, r²SCAN's search was repeated with about twice the starts and paths. Two, of F and Cl in an O's place, found lower starts and hadn't ended. Of the others' 14 lowest barriers, eight stayed within 0.05 eV, and six fell, by 3 to 23%, so a lower hop is often missed. Converged again in cells four times as large, in r²SCAN at the lower cutoff, 13 barriers moved by 0.06 eV (root mean square; 4% of their mean), and one of them by about 20%. Another, which moves 26 atoms, didn't converge there. At the same structures, 94 r²SCAN barriers, none of them O₂'s, differed in VASP by 0.05 eV (root mean square; 4% of their mean), and the oxide ion's by 9%. Against the RPA at the same structures, 131 barriers of F, Cl, N₂ and the oxide ion differed by 8% in r²SCAN, 4% in HSE06, 5% in DD-PBE0 and 14% in HISS (root mean squares, over their mean of 1.3 eV). These defects' prefactors weren't tested, and nor was the harmonic approximation. We know of no measured barrier or rate that is surely this defect's, so these values are unchecked."], "members": [{"member": "In:Ga:Zn = 3:1:1, cooled at 10 K/ps", "note": "Over 7 of 8 sites, with a standard error of about 1.66.", "r²SCAN": 5.1, "HSE06": 5.4, "DD-PBE0": 5.4, "HISS": 5.4, "HSE06, relaxed": 5.4}, {"member": "In:Ga:Zn = 2:2:1, cooled at 10 K/ps", "note": "Over 8 of 8 sites, with a standard error of about 1.65.", "r²SCAN": 2.0, "HSE06": 1.9, "DD-PBE0": 1.8, "HISS": 1.4, "HSE06, relaxed": 1.9}], "agreement": {"margin": 2.34, "all methods": {"on_each_member's_sign": {"agree": 1, "disagree": 0, "too_close_to_tell": 1}, "on_each_pair's_order": {"agree": 1, "disagree": 0}}, "HSE06 against r²SCAN": {"on_each_member's_sign": {"agree": 1, "disagree": 0, "too_close_to_tell": 1}, "on_each_pair's_order": {"agree": 1, "disagree": 0}, "mean_difference": 0.1, "mean_absolute_difference_as_percent_of_the_mean_size": 5.6, "mean_absolute_difference_in_changes_between_members_as_percent_of_their_mean_size": 12.9}, "DD-PBE0 against r²SCAN": {"on_each_member's_sign": {"agree": 1, "disagree": 0, "too_close_to_tell": 1}, "on_each_pair's_order": {"agree": 1, "disagree": 0}, "mean_difference": 0.05, "mean_absolute_difference_as_percent_of_the_mean_size": 7.0, "mean_absolute_difference_in_changes_between_members_as_percent_of_their_mean_size": 16.1}, "HISS against r²SCAN": {"on_each_member's_sign": {"agree": 1, "disagree": 0, "too_close_to_tell": 1}, "on_each_pair's_order": {"agree": 1, "disagree": 0}, "mean_difference": -0.15, "mean_absolute_difference_as_percent_of_the_mean_size": 12.7, "mean_absolute_difference_in_changes_between_members_as_percent_of_their_mean_size": 29.0}, "HSE06, relaxed against r²SCAN": {"on_each_member's_sign": {"agree": 1, "disagree": 0, "too_close_to_tell": 1}, "on_each_pair's_order": {"agree": 1, "disagree": 0}, "mean_difference": 0.1, "mean_absolute_difference_as_percent_of_the_mean_size": 5.6, "mean_absolute_difference_in_changes_between_members_as_percent_of_their_mean_size": 12.9}}}, {"quantity": "the mean over sites of the formation energy at charge −1, in eV", "methods_and_checks": ["Plane-wave PAW DFT in our DFT code, in periodic amorphous cells of about 72 metal atoms that a learned potential quenched and r²SCAN relaxed. r²SCAN found the structures, and the hybrids are single points there. DD-PBE0 has 1/ε∞ of exact exchange, and HISS is a double range-separated hybrid. Each site is an O that was chosen at random, apart from its cell's others. \"HSE06, relaxed\" is no single point, but has each structure converged again in HSE06. At each charge DFT relaxed starting structures about the site. Where a first round of those gave a form of the wanted sort, with an even number of electrons, a learned potential proposed more. The lowest form of that sort was taken, which needn't be the lowest in the cell. Where hops were searched, it then settled, step by step, into any lower minimum that it reaches with its charge kept, either over less than 0.2 eV or, if that minimum is no hop away, by a way no higher than its lowest hop. The film wasn't annealed about it. Only the ion Cl⁻ was searched, between the film's atoms or in the place of an O that it pushes out. The first starts lay within about 3.5 Å of the chosen O, and were followed wherever they relaxed to. A formation energy has the Fermi level at the same method's conduction edge, counts Cl from ½Cl₂ at rest, and has Kumagai and Oba's correction for a charge's images. A site that has no such form, as one that traps nothing, has no value. Two sites that lead to one form count once. The methods share their sites, so they can agree on a difference that is only the sites' scatter. At 30 sites of ten such defects in three compositions, r²SCAN's search was repeated with up to twice the starts and other random shakes. Of their 55 forms, 51 kept their energy within 0.05 eV. The other four differed by 0.3 to 0.5 eV (20 to 35% of r²SCAN's mean gap), two each way, so a search can miss a lower form. In cells four times as large, relaxed again in r²SCAN at the lower cutoff and with no new search, 55 formation energies moved by 0.13 eV, and 39 levels by 0.12 (root mean squares; both about 9% of that gap). Those of charged added O, of two holes and of two trapped electrons moved by up to 0.5. At the same structures, 16 r²SCAN levels differed in VASP by 0.04 eV, and 47 formation energies by 0.08 (root mean squares; 3 and 6% of that gap). No energy or level of this defect in an amorphous film was compared with a measurement, so those and their trends with composition are unchecked. In crystals, the enthalpies of making ZnCl₂, GaCl₃ and InCl₃ from their metals' oxides and Cl₂, with O₂ given off, were compared with measured ones, at 298 K and with r²SCAN's harmonic modes. HSE06's were 0.06 eV off for each Cl (a root mean square; 25% of these small enthalpies), within our bar of 0.2 eV, r²SCAN's 28%, DD-PBE0's 24% and HISS's 9%. HSE06's changes between metals were off by 12% of the measured changes, within our bar of 50%. None has dispersion, which would lower these open crystals, so errors may cancel there. HSE06's gap of amorphous InGaZnO₄ is 21% under measured ones, and DD-PBE0's and HISS's are 8 to 9% over."], "members": [{"member": "In:Ga:Zn = 3:1:1, cooled at 10 K/ps", "note": "Over 8 of 8 sites, with a standard error of about 0.10. Hops were searched at 8 sites, which lets a form settle lower.", "r²SCAN": -0.64, "HSE06": -0.5, "DD-PBE0": -0.88, "HISS": -1.1, "HSE06, relaxed": -0.54}, {"member": "In:Ga:Zn = 2:2:1, cooled at 10 K/ps", "note": "Over 7 of 8 sites, with a standard error of about 0.21. Hops were searched at 8 sites, which lets a form settle lower.", "r²SCAN": -0.68, "HSE06": -0.57, "DD-PBE0": -1.04, "HISS": -1.15, "HSE06, relaxed": -0.61}], "agreement": {"margin": 0.3, "all methods": {"on_each_member's_sign": {"agree": 2, "disagree": 0}, "on_each_pair's_order": {"agree": 0, "disagree": 0, "too_close_to_tell": 1}}, "HSE06 against r²SCAN": {"on_each_member's_sign": {"agree": 2, "disagree": 0}, "on_each_pair's_order": {"agree": 0, "disagree": 0, "too_close_to_tell": 1}, "mean_difference": 0.125, "mean_absolute_difference_as_percent_of_the_mean_size": 18.9, "mean_absolute_difference_in_changes_between_members_as_percent_of_their_mean_size": null}, "DD-PBE0 against r²SCAN": {"on_each_member's_sign": {"agree": 2, "disagree": 0}, "on_each_pair's_order": {"agree": 0, "disagree": 0, "too_close_to_tell": 1}, "mean_difference": -0.3, "mean_absolute_difference_as_percent_of_the_mean_size": 45.5, "mean_absolute_difference_in_changes_between_members_as_percent_of_their_mean_size": null}, "HISS against r²SCAN": {"on_each_member's_sign": {"agree": 2, "disagree": 0}, "on_each_pair's_order": {"agree": 0, "disagree": 0, "too_close_to_tell": 1}, "mean_difference": -0.465, "mean_absolute_difference_as_percent_of_the_mean_size": 70.5, "mean_absolute_difference_in_changes_between_members_as_percent_of_their_mean_size": null}, "HSE06, relaxed against r²SCAN": {"on_each_member's_sign": {"agree": 2, "disagree": 0}, "on_each_pair's_order": {"agree": 0, "disagree": 0, "too_close_to_tell": 1}, "mean_difference": 0.085, "mean_absolute_difference_as_percent_of_the_mean_size": 12.9, "mean_absolute_difference_in_changes_between_members_as_percent_of_their_mean_size": null}}}]}